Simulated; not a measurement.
{"formula": "ZrPd14In", "space_group": "P4/mmm", "property": "orbital make-up of the electronic states", "method": {"name": "r²SCAN, with Löwdin's projections of the states", "program": "our DFT code", "known_error": "In our tests on 61 crystals, our DFT code and VASP agreed within 0.05 eV on a centre and 1 point on a share nine times in ten, but another choice of orbitals often changes a share by 10 to 60% of itself, and typically moves a centre by 0.1 eV, or by 0.3 for an early metal's d and 0.7 for a metal's p."}, "notes": ["Our DFT code projects the states on free atoms' orbitals, made orthogonal by Löwdin's method, and our own script averages over energy, so counts and shares are approximate.", "A shell's centre is the mean energy of the middle 80% of its filled states, over all its element's atoms, and its marks are the means around their 10% and 90% points. Its count includes its share of the bonds, so a formally empty shell has one too.", "Energies are from the Fermi level, and states are counted down to −12 eV, or −17 for Zr 4d, In 5s and In 5p. A shell may have gaps between its marks, so its centre is a mean and needn't be a level. Weight in a distant band can pull a mark far out, and the centre too.", "Densities of states are of both spins, and are converged to about 5%, except beside narrow peaks and in dips. Those at the Fermi level are averaged over about 0.1 eV, so beside a steep edge they take in its tail.", "The rest of the states lies in shells that aren't named, such as most elements' outer s, or in no orbital, as between the atoms. Most metals' empty p shells aren't projected on, so their neighbours' counts and shares take in part of that weight.", "These states are calculated without spin–orbit coupling, which would split In 5p."], "structure": {"cell": {"a": 5.621, "c": 7.838}, "sites": [["Zr", "1a", 0, 0, 0], ["Pd", "1b", 0, 0, 0.5], ["Pd", "1d", 0.5, 0.5, 0.5], ["Pd", "2e", 0, 0.5, 0.5], ["Pd", "2f", 0, 0.5, 0], ["Pd", "8r", 0.2483, 0.2483, 0.2506], ["In", "1c", 0.5, 0.5, 0]], "relaxed_in": "r²SCAN", "starting_structure": "a calculated one from the Alexandria database"}, "values": {"filled_shells": {"Zr 4d": {"electrons_per_atom": 2.7, "centre_eV": -3.25, "lower_mark_eV": -4.9, "upper_mark_eV": -1.0}, "Pd 4d": {"electrons_per_atom": 9.3, "centre_eV": -2.58, "lower_mark_eV": -4.5, "upper_mark_eV": -0.6}, "In 5s": {"electrons_per_atom": 1.1, "centre_eV": -6.54, "lower_mark_eV": -7.8, "upper_mark_eV": -1.7}, "In 5p": {"electrons_per_atom": 2.0, "centre_eV": -3.8, "lower_mark_eV": -5.4, "upper_mark_eV": -1.3}}, "states_at_the_fermi_level_per_eV_per_atom": 0.85, "mean_states_per_eV_per_atom_in_ranges_from_the_fermi_level": {"−1.5 to 0 eV": 1.55, "−0.3 to 0 eV": 1.22, "0 to 0.3 eV": 0.61, "0 to 1.5 eV": 0.37}, "shares_at_the_fermi_level_percent": {"Pd 4d": 85, "In 5p": 2, "Zr 4d": 2, "In 5s": 1, "the rest": 10}, "states_at_the_fermi_level_per_eV_per_atom_of_its_element": {"Zr 4d": 0.25, "Pd 4d": 0.83, "In 5s": 0.089, "In 5p": 0.29}}, "ground_state": {"method": "r²SCAN", "program": "our DFT code", "energy_above_hull_meV_per_atom": 30, "magnetic_order": "none"}, "notes_on_the_results": {"notes": ["Within 1.5 eV of the Fermi level the density of states, per eV and atom and averaged over about 0.1 eV, is highest (2.09) at the lower end of that range. Within 1.5 eV of the Fermi level it is lowest (0.21) at the upper end of that range."]}, "run_times": {"this_property": ["Our DFT code, r²SCAN single point with density of states (16 atoms, 245 k-points, 1,296-point k-mesh for the density of states): 32 s on 16 vCPUs (AMD EPYC)."]}}